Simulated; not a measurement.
{"formula": "Hg3CdH4", "space_group": "Immm", "property": "band gap", "method": {"name": "HSE06, without phonons or spin–orbit coupling, but for the values that name the coupling", "program": "dft", "known_error": "In our tests HSE06 closed several narrow gaps, of up to 0.3 eV, and an optical one of 0.75 eV. A zero can also be false where the real crystal has a lower symmetry."}, "structure": {"cell": {"a": 3.325, "b": 4.687, "c": 22.199}, "sites": [["Hg", "2a", 0, 0, 0], ["Hg", "4j", 0.5, 0, 0.1261], ["Cd", "2c", 0.5, 0.5, 0], ["H", "8m", 0.3878, 0, 0.2807]], "relaxed_in": "r²SCAN+rVV10", "starting_structure": "a calculated one from the Alexandria database"}, "values": {"band_gap_eV": 0.0, "band_gap_with_spin_orbit_eV": 0.0}, "ground_state": {"method": "r²SCAN+rVV10", "program": "dft", "energy_above_hull_meV_per_atom": 145, "band_gap_eV": 0.0, "band_gap_with_spin_orbit_eV": 0.0, "magnetic_order": "none"}, "notes_on_the_results": {"notes": ["When HSE06 is made self-consistent with spin–orbit coupling, there is still no gap."]}, "run_times": {"this_property": ["HSE06 single point with band energies (8 atoms, 120 k-points, bands at 8 k-points): 31 s on 16 vCPUs (Intel Xeon).", "r²SCAN+SOC single point with band energies (8 atoms, 160 k-points, with a search for the band edges over many further k-points): 23 s on 16 vCPUs (AMD EPYC).", "HSE06+SOC single point with band energies (8 atoms, 120 k-points, bands at 4 k-points): 5.7 min on 16 vCPUs (Intel Xeon).", "r²SCAN single point, 2 runs (8 atoms): 11 s (49 k-points) and 26 s (640 k-points) on 4 vCPUs (Intel Xeon).", "r²SCAN single point with band energies (8 atoms, 336 k-points, bands at 229 k-points): 5 s on 16 vCPUs (AMD EPYC).", "Together these used 1.8 vCPU-hours."]}}